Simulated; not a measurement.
{"formula": "NH4NaMnP2O7·3H2O", "space_group": "Cc", "property": "orbital make-up of the electronic states", "method": {"name": "r²SCAN+U (U = 1.7 eV on Mn), with Löwdin's projections of the states", "program": "our DFT code", "known_error": "In our tests on eleven compounds of Cr to Ni, VASP's U, which acts on other orbitals than our DFT code's, gave the d states 1 to 9 points more of the valence edge, in one made the lowest empty state another band's, and moved the d states' centre up by up to 0.4 eV and the anion's p down by up to 0.6 in the five where those were compared, while another choice of orbitals often changes a share by 10 to 60% of itself."}, "notes": ["Our DFT code projects the states on free atoms' orbitals, made orthogonal by Löwdin's method, and our own script averages over energy, so counts and shares are approximate.", "A shell's centre is the mean energy of the middle 80% of its filled states, over all its element's atoms, and its marks are the means around their 10% and 90% points. Its count includes its share of the bonds, so a formally empty shell has one too.", "What a shell has below the lowest energy that is counted, as in the 2s bands of N, O and F, is left out, so its count can be short.", "Energies are from the valence-band top, and states are counted down to −12 eV. A shell may have gaps between its marks, so its centre is a mean and needn't be a level. Weight in a distant band can pull a mark far out, and the centre too.", "The U lowers the filled states of the shell that it acts on and raises the empty ones, so these figures depend on its size.", "The shares of the highest filled and the lowest empty state are means over any states that are degenerate with them. Those within 0.3 eV can differ, since a flatter band nearby can outweigh that state.", "The remaining notes are on the crystal's structure and ground state.", "In our tests on oxides of divalent Mn or Ni, the gap in r²SCAN with a U was mostly too narrow, by up to 1.8 eV.", "r²SCAN+U can choose the wrong magnetic order, or give one to a crystal that really has none."], "caution": "Some of these results are doubtful; see the notes after them.", "values": {"filled_shells": {"Mn 3d": {"electrons_per_atom": 5.2, "centre_eV": -1.89, "lower_mark_eV": -4.6, "upper_mark_eV": -0.2}, "P 3p": {"electrons_per_atom": 1.1, "centre_eV": -6.11, "lower_mark_eV": -9.6, "upper_mark_eV": -3.3}, "O 2p": {"electrons_per_atom": 5.1, "centre_eV": -4.12, "lower_mark_eV": -8.0, "upper_mark_eV": -1.8}, "N 2p": {"electrons_per_atom": 4.2, "centre_eV": -8.51, "lower_mark_eV": -8.9, "upper_mark_eV": -6.4}, "H 1s": {"electrons_per_atom": 0.4, "centre_eV": -8.31, "lower_mark_eV": -8.8, "upper_mark_eV": -6.1}}, "shares_within_0.3_eV_of_the_valence_band_top_percent": {"Mn 3d": 57, "O 2p": 38, "P 3p": 1, "the rest": 4}, "shares_within_0.3_eV_of_the_conduction_band_bottom_percent": {"H 1s": 26, "O 2p": 3, "Mn 3d": 1, "the rest": 70}, "shares_of_the_highest_filled_state_percent": {"Mn 3d": 56, "O 2p": 38, "P 3p": 1, "the rest": 4}, "shares_of_the_lowest_empty_state_percent": {"H 1s": 25, "O 2p": 1, "Mn 3d": 1, "the rest": 72}}, "structure": {"cell": {"a": 10.067, "b": 16.268, "c": 5.575, "beta": 103.93}, "sites": [["Na", "4a", 0.0053, 0.0606, 0.0015], ["Mn", "4a", 0.0378, 0.2569, 0.7725], ["P", "4a", 0.3312, 0.3727, 0.9028], ["P", "4a", 0.3508, 0.2123, 0.6939], ["O", "4a", 0.1506, 0.1811, 0.0989], ["O", "4a", 0.1553, 0.0375, 0.7353], ["O", "4a", 0.1764, 0.3605, 0.8579], ["O", "4a", 0.1958, 0.2023, 0.5991], ["O", "4a", 0.3646, 0.4559, 0.8134], ["O", "4a", 0.3819, 0.3096, 0.7132], ["O", "4a", 0.405, 0.038, 0.2492], ["O", "4a", 0.403, 0.177, 0.9538], ["O", "4a", 0.4085, 0.3488, 0.1619], ["O", "4a", 0.4285, 0.1806, 0.5111], ["N", "4a", 0.1418, 0.4356, 0.3189], ["H", "4a", 0.0552, 0.4724, 0.2898], ["H", "4a", 0.1476, 0.4018, 0.4763], ["H", "4a", 0.1355, 0.3971, 0.1696], ["H", "4a", 0.1581, 0.0915, 0.6617], ["H", "4a", 0.1591, 0.1949, 0.2738], ["H", "4a", 0.2441, 0.1757, 0.08], ["H", "4a", 0.2279, 0.4728, 0.3381], ["H", "4a", 0.2429, 0.0119, 0.7349], ["H", "4a", 0.3958, 0.0691, 0.0966], ["H", "4a", 0.4133, 0.0831, 0.3698]], "relaxed_in": "r²SCAN+U (U = 1.7 eV on Mn)", "starting_structure": "a measured one from the Crystallography Open Database"}, "ground_state": {"method": "r²SCAN+U", "program": "our DFT code", "energy_above_hull_meV_per_atom": 0, "magnetic_order": "antiferromagnetic"}, "notes_on_the_results": {"notes": ["The rest of the states lies in shells that aren't named, such as most elements' outer s, or in no orbital, as between the atoms. At the conduction-band bottom it is so large that the named shells are a poor description. Most metals' empty p shells aren't projected on, so their neighbours' counts and shares take in part of that weight."]}, "run_times": {"this_property": ["Our DFT code, r²SCAN+U single point with density of states (50 atoms, 45 k-points, 490-point k-mesh for the density of states, spin-polarised): 9.2 min on 16 vCPUs (AMD EPYC)."]}}